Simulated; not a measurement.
{"formula": "La3Al2Sn2", "space_group": "Immm", "property": "altermagnetism and spin splitting", "method": {"name": "r²SCAN", "program": "dft", "known_error": "Its classing of a given order agreed with a second analysis for all 137 antiferromagnets in our tests, so it is as sure as the calculated order and structure."}, "notes": ["In the calculated order, spins are parallel out to 6.41 Å, and opposed in all of the La2–La2 pairs at 7.44 Å and in none at 7.47 Å. An element's sites are numbered as they come in the structure. The real crystal's pattern can be another.", "The values leave out spin–orbit coupling.", "The remaining notes are on the crystal's structure and ground state.", "r²SCAN can give a metal moments that are too large, or that the real one lacks, and can choose the wrong order."], "values": {"is_altermagnet": false, "largest_spin_moment_within_a_sphere_μB": 0.2}, "structure": {"cell": {"a": 4.418, "b": 4.637, "c": 19.978}, "sites": [["La", "2a", 0, 0, 0], ["La", "4j", 0.5, 0, 0.1863], ["Al", "4i", 0, 0, 0.437], ["Sn", "4j", 0.5, 0, 0.3588]], "relaxed_in": "r²SCAN", "starting_structure": "a calculated one from the Alexandria database"}, "ground_state": {"method": "r²SCAN", "program": "dft", "energy_above_hull_meV_per_atom": 0, "magnetic_order": "antiferromagnetic"}, "notes_on_the_results": {"notes": ["It isn't an altermagnet, since a translation takes one spin's atoms to the other's, which makes the two spins' bands the same at every k-point. None of the orders that were searched is one."]}}